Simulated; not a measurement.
{"formula": "Rb2Zn3(SeO3)4", "space_group": "P2_1/c", "property": "relaxed structure and ground state", "method": {"name": "rev-vdW-DF2", "program": "VASP 6.6.1", "in_general": "The crystal is relaxed with density functional theory in VASP, a plane-wave PAW code, using rev-vdW-DF2, a nonlocal van der Waals functional, with spin. DFT starts from a learned potential's guess (PET-MAD or PET-OMat) where that lies near the starting structure, and from the starting structure too where the guess goes far. A few collinear magnetic orders are tried wherever a moment survives, and the relaxation keeps the starting symmetry unless such an order lowers it. All this is at 0 K, for perfectly ordered crystals, without zero-point energy, spin–orbit coupling or a Hubbard U. VASP gives the energies, forces and stresses, and our own optimiser moves the atoms and the cell, with the stress corrected for the finite cutoff."}, "values": {"volume_Å3_per_atom": 17.43, "density_g_per_cm3": 3.97, "formation_energy_eV_per_atom": -1.292, "band_gap_eV": 4.04, "least_direct_gap_eV": 4.05, "magnetic_order": "none"}, "structure": {"cell": {"a": 14.299, "b": 6.97, "c": 14.722, "beta": 93.87}, "sites": [["Rb", "4e", -0.0032, 0.136, 0.3346], ["Rb", "4e", 0.495, 0.6631, 0.1712], ["Zn", "4e", 0.1102, 0.1622, 0.0769], ["Zn", "4e", 0.2584, 0.1014, 0.774], ["Zn", "4e", 0.3872, 0.1337, 0.0782], ["Se", "4e", 0.1153, 0.6282, 0.407], ["Se", "4e", 0.2465, 0.5501, 0.7269], ["Se", "4e", 0.2574, -0.0129, 0.5555], ["Se", "4e", 0.3829, 0.6745, 0.4077], ["O", "4e", 0.009, 0.7254, 0.3673], ["O", "4e", 0.0821, 0.0901, 0.9482], ["O", "4e", 0.1457, 0.0676, 0.5716], ["O", "4e", 0.1545, 0.5702, 0.3023], ["O", "4e", 0.1793, 0.5629, 0.6245], ["O", "4e", 0.1971, 0.1488, 0.2759], ["O", "4e", 0.3109, 0.1822, 0.5085], ["O", "4e", 0.3086, 0.518, 0.1654], ["O", "4e", 0.3537, 0.0408, 0.1997], ["O", "4e", 0.3723, 0.0474, 0.8557], ["O", "4e", 0.405, 0.618, 0.5209], ["O", "4e", 0.4911, 0.7537, 0.3775]], "relaxed_in": "rev-vdW-DF2", "starting_structure": "a measured one from the Crystallography Open Database", "before_relaxation": {"space_group": "P2_1/c", "cell": {"a": 14.063, "b": 7.103, "c": 14.608, "beta": 94.31}, "sites": [["Rb", "4e", 0.0001, 0.1315, 0.339], ["Rb", "4e", 0.4964, 0.6597, 0.1673], ["Zn", "4e", 0.1052, 0.1591, 0.0758], ["Zn", "4e", 0.2582, 0.101, 0.7702], ["Zn", "4e", 0.3867, 0.1257, 0.0782], ["Se", "4e", 0.1187, 0.6181, 0.4045], ["Se", "4e", 0.2446, 0.5437, 0.7274], ["Se", "4e", 0.2556, 0.0068, 0.552], ["Se", "4e", 0.383, 0.6713, 0.4061], ["O", "4e", 0.016, 0.7262, 0.3717], ["O", "4e", 0.0794, 0.0836, 0.9475], ["O", "4e", 0.145, 0.0764, 0.5702], ["O", "4e", 0.1504, 0.5539, 0.3008], ["O", "4e", 0.1774, 0.5582, 0.6274], ["O", "4e", 0.2006, 0.15, 0.2735], ["O", "4e", 0.3058, 0.1983, 0.5095], ["O", "4e", 0.308, 0.5044, 0.1594], ["O", "4e", 0.3518, 0.0324, 0.1998], ["O", "4e", 0.3717, 0.0399, 0.8534], ["O", "4e", 0.4045, 0.6162, 0.5178], ["O", "4e", 0.4908, 0.7456, 0.3788]]}}, "measured": ["The calculation began from the structure of COD 1560652 (Lü et al., Journal of Solid State Chemistry, 2016, doi:10.1016/j.jssc.2016.09.031)."], "notes_on_the_results": {"notes": ["Relaxed Rb₂Zn₃(SeO₃)₄: space group P2_1/c, 84 atoms in the primitive cell, 17.43 Å³ per atom, 3.97 g/cm³", "Neighbours: Rb1 and Rb2 have 7 O at 2.77 to 3.36 Å [more O from 3.64 Å]. Zn1, Zn2 and Zn3 have 4 O at 1.93 to 2.00 Å [ZnO₄, with angles of 92 to 131°]. Se1, Se2, Se3 and Se4 have 3 O at 1.72 to 1.73 Å [SeO₃ trigonal pyramid]. O1 and O12 have 1 Se at 1.73 Å, 1 Zn at 1.99 to 2.00 Å (Se–O–Zn 122 to 124°) and 2 Rb at 2.91 to 3.11 Å. O2, O3, O4, O6, O8, O10 and O11 have 1 Se at 1.72 to 1.73 Å, 1 Zn at 1.95 to 1.99 Å (Se–O–Zn 119 to 129°) and 1 Rb at 2.77 to 3.05 Å. O5 has 1 Se at 1.73 Å, 1 Zn at 1.96 Å (Se–O–Zn 120°) and 1 Rb at 3.36 Å. O7 has 1 Se at 1.73 Å and 1 Zn at 1.93 Å (Se–O–Zn 124°). O9 has 1 Se at 1.73 Å, 1 Zn at 1.99 Å (Se–O–Zn 127°) and 2 Rb at 2.91 and 3.36 Å. The shortest Rb–Zn distance is 3.84 Å and Zn–Zn 3.85 Å.", "DFT ends in this structure both from the starting structure and from a learned potential's guess.", "Formation energy: −1.292 eV per atom, from bcc Rb (space group Im-3m), hcp Zn (space group P6_3/mmc), trigonal Se (space group P3_121) and O₂ molecules.", "Magnetism: no moments survive from a start with parallel spins.", "Band gap (rev-vdW-DF2): 4.04 eV, indirect, from Γ to a point near k = (0.25, 0, −0.25). At their nearest, the two edges' k-points lie 0.15 Å⁻¹ apart. The least direct gap is 4.05 eV, at Γ. Here k is in the reciprocal axes of the conventional cell."]}, "run_times": {"this_calculation": ["The learned potential PET-MAD, first guess at the structure, which DFT may not use (84 atoms): 20 s on 4 vCPUs (Intel Xeon).", "VASP, rev-vdW-DF2 single point, 3 runs (84 atoms): from 17 min (4 k-points, spin-polarised, light settings) to 36 min (18 k-points) on 32 vCPUs (AMD EPYC), summing to 73 min.", "The learned potential PET-OMat, finite-difference Hessian to precondition DFT's relaxation, 2 runs (84 atoms): 26 to 27 s each on 4 vCPUs (Intel Xeon).", "VASP, rev-vdW-DF2 relaxation, 2 runs (84 atoms, 4 k-points): 2.7 h (14 steps) and 3.5 h (12 steps) on 32 vCPUs (AMD EPYC).", "VASP, rev-vdW-DF2 single point with band energies (84 atoms, 8 k-points, bands at 80 k-points): 3.8 h on 32 vCPUs (Intel Xeon).", "Together these used 361 vCPU-hours."]}}